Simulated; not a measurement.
{"formula": "MgPdO3", "space_group": "R3c", "property": "spontaneous polarisation and its reversal", "method": {"name": "r²SCAN, by the Berry phase along a path from a relaxed non-polar structure, at 0 K", "program": "The DFT code, with our own scripts for that structure, the path, the branch and the barrier", "known_error": "In our tests on 22 ferroelectric phases, the polarisation at 0 K was typically 28% from the one measured at finite temperature and usually too high, by half or more in all five with barriers under 5 meV per atom. At worst it was 6.6 times the measured one in SrBi₂Ta₂O₉ and 3.5 times in Sn₂P₂S₆, or 1.9 and 2.3 times other published values, which we took up only after seeing those misses. No measurement tests the barrier or the field."}, "notes": ["The polarisation is the change from the reference, a non-polar structure halfway to the reversed crystal, on the one branch that the Berry phase follows over 6 points of a path from there to the crystal, which are interpolated and not relaxed. It is the charge that this route carries, and one that moves other atoms, or turns whole molecules, can give another size or the opposite sign.", "The reference was relaxed with its symmetry held, and is given with its own axes, origin and order of sites.", "The shifts of the crystal's sites run from the reference to the crystal, and are measured from the mean of the O atoms.", "The reference is the top of the path. Another route could be easier.", "The ideal field comes from the path's steepest slope of the energy against the polarisation, with the whole crystal turning over at once. Real crystals switch at far lower fields, by moving the walls between domains, if they don't break down first.", "The search went on to far references, which take a large shear, or a shift of over 1.2 Å for some atom or 0.56 Å as a root mean square.", "References were sought only in the crystal's primitive cell. An antipolar order that needs a larger cell wasn't tried, and could lie far lower, even below the crystal."], "caution": "Some of these results are doubtful; see the notes after them.", "structure": {"cell": {"a": 5.121, "c": 13.665}, "sites": [["Mg", "6a", 0, 0, 0], ["Pd", "6a", 0, 0, 0.2026], ["O", "18b", 0.0372, 0.3626, 0.2724]], "relaxed_in": "r²SCAN", "starting_structure": "a calculated one from the Open Quantum Materials Database"}, "values": {"spontaneous_polarisation_μC_per_cm2": 58.5, "switching_barrier_upper_bound_meV_per_atom": 139, "polar_well_depth_upper_bound_meV_per_atom": 139, "ideal_switching_field_upper_bound_MV_per_cm": 58.3, "its_components_along_the_axes_μC_per_cm2": {"c": 58.5}, "quanta_between_branches_μC_per_cm2": {"c": 212}, "shifts_along_the_polarisation_Å": {"Mg": 0.83, "Pd": 0.19, "O": 0.0}, "reference_band_gap_eV": 0.47, "reference_energy_above_the_crystal_meV_per_atom": 139, "reference_structure": {"space_group": "R-3c", "cell": {"a": 5.296, "c": 12.848}, "sites": [["Mg", "6a", 0, 0, 0.25], ["Pd", "6b", 0, 0, 0], ["O", "18e", 0.3685, 0, 0.25]]}}, "ground_state": {"method": "r²SCAN", "program": "dft", "energy_above_hull_meV_per_atom": 33, "magnetic_order": "none"}, "notes_on_the_results": {"notes": ["Those differ slightly, which adds to the error of any difference between the runs, and can by itself fail a check.", "The path has a gap at every point that was calculated.", "Another reference, in space group R-3c, lies 485 meV per atom above the crystal. Its unrelaxed path's barrier is 485 meV per atom. By that route the polarisation would be 153 μC/cm² along −c, since other atoms end in other places, and so more or less charge is carried across the crystal.", "A far one, in space group C2/c, lies 603 meV per atom above the crystal. It gives no polarisation, since it has no gap, or one under 0.15 eV, in r²SCAN (whose gaps are usually too narrow).", "A far one, in space group Pm-3m, lies 767 meV per atom above the crystal. It gives no polarisation, since it has no gap, or one under 0.15 eV, in r²SCAN (whose gaps are usually too narrow).", "The remaining notes are on the crystal's structure and ground state.", "In our tests on compounds of Rh, Ir, Pd, Pt or Au with oxygen or a halogen, so narrow a gap in r²SCAN was typically 45 to 65% narrower than HSE06's, which may itself be too wide."]}, "run_times": {"this_property": ["r²SCAN relaxation, 6 runs (10 atoms): from 8 s (6×6×6 k-mesh, 2 steps) to 23 s (100 k-points, 13 steps) on 4 vCPUs (AMD EPYC), summing to 74 s.", "r²SCAN relaxation, 3 runs (10 atoms): from 8 s (7×7×7 k-mesh, 6 steps) to 13 s (336 k-points, 6 steps) on 16 vCPUs (AMD EPYC), summing to 30 s.", "r²SCAN single point, 2 runs (10 atoms, 7×7×7 k-mesh): 8 to 12 s each on 4 vCPUs (AMD EPYC).", "r²SCAN single point (10 atoms, 800 k-points): 15 s on 16 vCPUs (AMD EPYC).", "r²SCAN single point with band energies, 6 runs (10 atoms): from 8 s (6×6×6 k-mesh, bands at 5 k-points) to 20 s (392 k-points, bands at 30 k-points) on 4 vCPUs (AMD EPYC), summing to 83 s.", "r²SCAN single point with band energies (10 atoms, 392 k-points, bands at 496 k-points): 8 s on 16 vCPUs (AMD EPYC).", "r²SCAN single point with Berry-phase polarisation, 17 runs (10 atoms, 9×9×9 k-mesh): 16 to 26 s each on 4 vCPUs (AMD EPYC), summing to 6.2 min.", "The learned potential PET-OMat, screening of polarisation-switching paths (10 atoms, 2 paths): 14 s on 4 vCPUs (AMD EPYC).", "r²SCAN single point with Berry-phase polarisation, 4 runs (10 atoms, 9×9×9 k-mesh): 22 to 36 s each on 16 vCPUs (AMD EPYC), summing to 1.9 min.", "r²SCAN single point with Berry-phase polarisation, stopped by an error, 2 runs (10 atoms, 9×9×9 k-mesh): 27 to 43 s each on 16 vCPUs (AMD EPYC).", "Together these used 1.7 vCPU-hours."]}}